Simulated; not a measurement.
{"formula": "MgHfIrGa", "space_group": "F-43m", "property": "plasma frequency and Fermi velocity", "method": {"name": "r²SCAN", "program": "The DFT code and BoltzTraP2 26.3.1", "known_error": "In our tests on 28 metals, its plasma frequencies missed the measured ones by 13% in the median and were mostly too high, most of all in the magnets Fe and FeSn, at 1.7 and 2.6 times the measured."}, "notes": ["BoltzTraP2 interpolated the bands from 120 irreducible k-points. The sums over the Fermi surface are at 300 K, without spin–orbit coupling. The plasma frequency is Drude's, unscreened. All electrons are taken to have one mean free path λ, which isn't calculated. Correlations that make electrons heavier are left out."], "structure": {"cell": {"a": 6.439}, "sites": [["Mg", "4a", 0, 0, 0], ["Hf", "4b", 0.5, 0.5, 0.5], ["Ir", "4c", 0.25, 0.25, 0.25], ["Ga", "4d", 0.75, 0.75, 0.75]], "relaxed_in": "r²SCAN", "starting_structure": "a calculated one from the Open Quantum Materials Database"}, "values": {"plasma_frequency_eV": 3.68, "rms_fermi_velocity_1e5_m_per_s": 4.45, "resistivity_times_mean_free_path_1e-16_ohm_m2": 16.8}, "ground_state": {"method": "r²SCAN", "program": "dft", "energy_above_hull_meV_per_atom": 108, "magnetic_order": "none"}, "notes_on_the_results": {"notes": ["On their own k-mesh, these sums have 0.44 states per eV and atom at the Fermi level."]}, "run_times": {"this_property": ["r²SCAN single point with band energies, 3 runs (4 atoms, 9×9×9 k-mesh): from 11 s (bands at 47 k-points) to 25 s (bands at 320 k-points) on 4 vCPUs (Intel Xeon), summing to 51 s.", "BoltzTraP2, band interpolation and Boltzmann transport, 2 runs (4 atoms, 3 bands): 5 s (120 irreducible k-points) and 6 s (47 irreducible k-points) on 4 vCPUs (AMD EPYC).", "Together these used 4.1 vCPU-minutes."]}}